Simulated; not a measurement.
{"formula": "BaAg2CrS4", "space_group": "I-42m", "property": "Bader charges", "method": {"name": "r²SCAN, with Bader's analysis of the density", "program": "our DFT code", "known_error": "In our tests on over 100 crystals, our DFT code's and VASP's mean charges of an element differed by 0.01 e in the median, and by about 0.3 e at most, in perchlorates, where our DFT code's match a calculation with all the electrons."}, "notes": ["A Bader charge is not an oxidation state: in a salt it's usually smaller, and in an alloy it also counts how the atoms share the space.", "Our own script averages the atoms' charges, and gives any maximum of the density on a bond between two like atoms of a non-metal or metalloid to those atoms.", "The remaining notes are on the crystal's structure and ground state.", "r²SCAN can choose the wrong magnetic order, or give one to a crystal that really has none."], "caution": "The crystal's structure or ground state is in some doubt; see the notes after the results.", "structure": {"cell": {"a": 6.753, "c": 8.192}, "sites": [["Ag", "4d", 0, 0.5, 0.25], ["Ba", "2a", 0, 0, 0], ["Cr", "2b", 0, 0, 0.5], ["S", "8i", 0.1876, 0.1876, 0.3462]], "relaxed_in": "r²SCAN", "starting_structure": "a calculated one from the Alexandria database"}, "values": {"mean_charges_e": {"Ag": 0.43, "Ba": 1.53, "Cr": 1.39, "S": -0.94}, "mean_basin_volumes_Å3": {"Ag": 21.7, "Ba": 26.3, "Cr": 10.5, "S": 26.6}}, "ground_state": {"method": "r²SCAN", "program": "our DFT code", "energy_above_hull_meV_per_atom": 76, "magnetic_order": "antiferromagnetic"}, "notes_on_the_results": {"notes": ["The remaining notes are on the crystal's structure and ground state.", "Without a U, the gap in r²SCAN of a compound with moments on an open d shell can be several times too narrow."]}, "run_times": {"this_property": ["Our DFT code, r²SCAN single point with Bader charges (16 atoms, 96 k-points, spin-polarised): 52 s on 4 vCPUs (AMD EPYC)."]}}